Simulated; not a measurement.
{"series": "elimination from an adsorbed fragment, as the face changes (reaction: GeH₃* + H* → GeH₂* + H₂(g); crystal: Ge; cover of the other sites: H)", "what_changes": "the face", "about": "These values are gathered from the members' own records, and the series may have further members that aren't given here. A pair of members is compared in the methods that have both. The methods disagree on it if two put it in opposite orders, each by more than any stated margin, and it's otherwise too close to tell if one is within that margin. Signs are counted likewise. A percentage is null where the mean size is within the margin. Agreement between methods doesn't show that they're right.", "quantities": [{"quantity": "the barrier from the lowest earlier minimum on the surface to the saddle, in eV", "methods_and_checks": ["Plane-wave PAW DFT on slabs in the DFT code, with no zero-point terms. A learned potential proposed the structures, r²SCAN+rVV10 converged them, and any other method is a single point on those. This sort of step hasn't been checked against measurements. Where 17 of our saddles' energies from the gas were set against experiments, mostly for small molecules on silicon and metals, r²SCAN+rVV10 was off by 0.38 eV on average (70% of their mean size), and too low in 16. On the same structures the error was 0.30 eV (55%) in rev-vdW-DF2, 0.28 eV (51%) in RPBE. RPBE has no dispersion term, so can put a state that dispersion binds, as it does a large adsorbed molecule, far too high. The methods' agreement is therefore also counted without it. A value “on a cluster” is a hybrid's on the slab, corrected to the named method on a cluster that is cut from it, and so isn't independent of that hybrid's."], "members": [{"member": "(001)-2×1, at the two atoms of one dimer (Ge–GeH₃ and Ge–H)", "note": "Its own record lists a doubt.", "r²SCAN+rVV10": 2.09, "HSE06-D3(BJ)": 2.06, "rev-vdW-DF2": 1.66, "RPBE": 1.73, "ωB97M-V on a cluster": 2.25}, {"member": "(110), at two bonded surface atoms (Ge–GeH₃ and Ge–H)", "note": "Its own record lists a doubt.", "r²SCAN+rVV10": 1.93, "CCSD(T) on a cluster": 2.21, "HSE06-D3(BJ)": 1.94, "rev-vdW-DF2": 1.54, "RPBE": 1.65, "ωB97M-V on a cluster": 2.25}], "agreement": {"margin": 0.03, "all methods but RPBE and ωB97M-V on a cluster and CCSD(T) on a cluster": {"on_each_member's_sign": {"agree": 2, "disagree": 0}, "on_each_pair's_order": {"agree": 1, "disagree": 0}}, "all methods": {"on_each_member's_sign": {"agree": 2, "disagree": 0}, "on_each_pair's_order": {"agree": 0, "disagree": 0, "too_close_to_tell": 1}}, "HSE06-D3(BJ) against r²SCAN+rVV10": {"on_each_member's_sign": {"agree": 2, "disagree": 0}, "on_each_pair's_order": {"agree": 1, "disagree": 0}, "mean_difference": -0.01, "mean_absolute_difference_as_percent_of_the_mean_size": 1.0, "mean_absolute_difference_in_changes_between_members_as_percent_of_their_mean_size": 25.0}, "rev-vdW-DF2 against r²SCAN+rVV10": {"on_each_member's_sign": {"agree": 2, "disagree": 0}, "on_each_pair's_order": {"agree": 1, "disagree": 0}, "mean_difference": -0.41, "mean_absolute_difference_as_percent_of_the_mean_size": 20.4, "mean_absolute_difference_in_changes_between_members_as_percent_of_their_mean_size": 25.0}, "RPBE against r²SCAN+rVV10": {"on_each_member's_sign": {"agree": 2, "disagree": 0}, "on_each_pair's_order": {"agree": 1, "disagree": 0}, "mean_difference": -0.32, "mean_absolute_difference_as_percent_of_the_mean_size": 15.9, "mean_absolute_difference_in_changes_between_members_as_percent_of_their_mean_size": 50.0}, "ωB97M-V on a cluster against r²SCAN+rVV10": {"on_each_member's_sign": {"agree": 2, "disagree": 0}, "on_each_pair's_order": {"agree": 0, "disagree": 0, "too_close_to_tell": 1}, "mean_difference": 0.24, "mean_absolute_difference_as_percent_of_the_mean_size": 11.9, "mean_absolute_difference_in_changes_between_members_as_percent_of_their_mean_size": 100.0}}}, {"quantity": "the largest rise on the whole way from the reactants to the products, any desorption included, in eV", "methods_and_checks": ["Plane-wave PAW DFT on slabs in the DFT code, with no zero-point terms. A learned potential proposed the structures, r²SCAN+rVV10 converged them, and any other method is a single point on those. This sort of step hasn't been checked against measurements. Where 17 of our saddles' energies from the gas were set against experiments, mostly for small molecules on silicon and metals, r²SCAN+rVV10 was off by 0.38 eV on average (70% of their mean size), and too low in 16. On the same structures the error was 0.30 eV (55%) in rev-vdW-DF2, 0.28 eV (51%) in RPBE. RPBE has no dispersion term, so can put a state that dispersion binds, as it does a large adsorbed molecule, far too high. The methods' agreement is therefore also counted without it. A value “on a cluster” is a hybrid's on the slab, corrected to the named method on a cluster that is cut from it, and so isn't independent of that hybrid's."], "members": [{"member": "(001)-2×1, at the two atoms of one dimer (Ge–GeH₃ and Ge–H)", "note": "Its own record lists a doubt.", "r²SCAN+rVV10": 2.09, "HSE06-D3(BJ)": 2.06, "rev-vdW-DF2": 1.66, "RPBE": 1.73, "ωB97M-V on a cluster": 2.25}, {"member": "(110), at two bonded surface atoms (Ge–GeH₃ and Ge–H)", "note": "Its own record lists a doubt.", "r²SCAN+rVV10": 1.93, "CCSD(T) on a cluster": 2.21, "HSE06-D3(BJ)": 1.94, "rev-vdW-DF2": 1.54, "RPBE": 1.65, "ωB97M-V on a cluster": 2.25}], "agreement": {"margin": 0.03, "all methods but RPBE and ωB97M-V on a cluster and CCSD(T) on a cluster": {"on_each_member's_sign": {"agree": 2, "disagree": 0}, "on_each_pair's_order": {"agree": 1, "disagree": 0}}, "all methods": {"on_each_member's_sign": {"agree": 2, "disagree": 0}, "on_each_pair's_order": {"agree": 0, "disagree": 0, "too_close_to_tell": 1}}, "HSE06-D3(BJ) against r²SCAN+rVV10": {"on_each_member's_sign": {"agree": 2, "disagree": 0}, "on_each_pair's_order": {"agree": 1, "disagree": 0}, "mean_difference": -0.01, "mean_absolute_difference_as_percent_of_the_mean_size": 1.0, "mean_absolute_difference_in_changes_between_members_as_percent_of_their_mean_size": 25.0}, "rev-vdW-DF2 against r²SCAN+rVV10": {"on_each_member's_sign": {"agree": 2, "disagree": 0}, "on_each_pair's_order": {"agree": 1, "disagree": 0}, "mean_difference": -0.41, "mean_absolute_difference_as_percent_of_the_mean_size": 20.4, "mean_absolute_difference_in_changes_between_members_as_percent_of_their_mean_size": 25.0}, "RPBE against r²SCAN+rVV10": {"on_each_member's_sign": {"agree": 2, "disagree": 0}, "on_each_pair's_order": {"agree": 1, "disagree": 0}, "mean_difference": -0.32, "mean_absolute_difference_as_percent_of_the_mean_size": 15.9, "mean_absolute_difference_in_changes_between_members_as_percent_of_their_mean_size": 50.0}, "ωB97M-V on a cluster against r²SCAN+rVV10": {"on_each_member's_sign": {"agree": 2, "disagree": 0}, "on_each_pair's_order": {"agree": 0, "disagree": 0, "too_close_to_tell": 1}, "mean_difference": 0.24, "mean_absolute_difference_as_percent_of_the_mean_size": 11.9, "mean_absolute_difference_in_changes_between_members_as_percent_of_their_mean_size": 100.0}}}, {"quantity": "the reaction energy, in eV", "methods_and_checks": ["Plane-wave PAW DFT on slabs in the DFT code, with no zero-point terms. A learned potential proposed the structures, r²SCAN+rVV10 converged them, and any other method is a single point on those. This sort of step hasn't been checked against measurements. Where 17 of our saddles' energies from the gas were set against experiments, mostly for small molecules on silicon and metals, r²SCAN+rVV10 was off by 0.38 eV on average (70% of their mean size), and too low in 16. On the same structures the error was 0.30 eV (55%) in rev-vdW-DF2, 0.28 eV (51%) in RPBE. RPBE has no dispersion term, so can put a state that dispersion binds, as it does a large adsorbed molecule, far too high. The methods' agreement is therefore also counted without it. A value “on a cluster” is a hybrid's on the slab, corrected to the named method on a cluster that is cut from it, and so isn't independent of that hybrid's."], "members": [{"member": "(001)-2×1, at the two atoms of one dimer (Ge–GeH₃ and Ge–H)", "note": "Its own record lists a doubt.", "r²SCAN+rVV10": 1.09, "HSE06-D3(BJ)": 1.17, "rev-vdW-DF2": 0.95, "RPBE": 0.92}, {"member": "(110), at two bonded surface atoms (Ge–GeH₃ and Ge–H)", "note": "Its own record lists a doubt. In rev-vdW-DF2 and RPBE another of its products lies lower.", "r²SCAN+rVV10": 1.46, "HSE06-D3(BJ)": 1.55, "rev-vdW-DF2": 1.31, "RPBE": 1.19}], "agreement": {"margin": 0.03, "all methods but RPBE": {"on_each_member's_sign": {"agree": 2, "disagree": 0}, "on_each_pair's_order": {"agree": 1, "disagree": 0}}, "all methods": {"on_each_member's_sign": {"agree": 2, "disagree": 0}, "on_each_pair's_order": {"agree": 1, "disagree": 0}}, "HSE06-D3(BJ) against r²SCAN+rVV10": {"on_each_member's_sign": {"agree": 2, "disagree": 0}, "on_each_pair's_order": {"agree": 1, "disagree": 0}, "mean_difference": 0.085, "mean_absolute_difference_as_percent_of_the_mean_size": 6.7, "mean_absolute_difference_in_changes_between_members_as_percent_of_their_mean_size": 2.7}, "rev-vdW-DF2 against r²SCAN+rVV10": {"on_each_member's_sign": {"agree": 2, "disagree": 0}, "on_each_pair's_order": {"agree": 1, "disagree": 0}, "mean_difference": -0.145, "mean_absolute_difference_as_percent_of_the_mean_size": 11.4, "mean_absolute_difference_in_changes_between_members_as_percent_of_their_mean_size": 2.7}, "RPBE against r²SCAN+rVV10": {"on_each_member's_sign": {"agree": 2, "disagree": 0}, "on_each_pair's_order": {"agree": 1, "disagree": 0}, "mean_difference": -0.22, "mean_absolute_difference_as_percent_of_the_mean_size": 17.3, "mean_absolute_difference_in_changes_between_members_as_percent_of_their_mean_size": 27.0}}}]}